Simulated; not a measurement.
{"material": "amorphous Si₉₄P₆ oxide", "nominal_atomic_percent": {"O": 67.0, "P": 1.98, "Si": 31.02}, "how_its_cells_were_made": "The learned potential PET-MAD-S 1.6 cooled 6 melts of about 100 atoms (starting temperature 4200 to 4500 K) at 93 to 99 K/ps, with its pressure corrected to DFT's, to 45% of their starting temperature, and then to 300 K in a few ps. VASP, in r²SCAN+rVV10 without spin, then relaxed each glass's atoms and volume at 0 K. Springs kept the hot anions from pairing. So fast a quench leaves more disorder than a real glass has, and the composition may really crystallise or unmix.", "cell": "Number 3 of 6. One cell's values scatter about the glass's.", "atoms_in_the_cell": {"O": 67, "P": 2, "Si": 31}, "structure": {"method": "A learned potential's quench, last relaxed in r²SCAN+rVV10 by our DFT code.", "cubic_cell_side_angstrom": 11.262, "positions_angstrom": {"O": [[6.1, 1.82, 1.76], [0.77, 5.01, 4.81], [7.45, 10.34, 6.52], [6.74, 6.28, 10.18], [3.73, 7.68, 3.64], [8.31, 5.98, 1.12], [6.37, 1.98, 9.98], [3.99, 4.12, 10.36], [10.99, 0.51, 0.49], [5.3, 0.03, 5.19], [10.58, 10.2, 2.56], [8.61, 8.26, 2.27], [5.91, 4.88, 0.8], [1.84, 3.4, 0.38], [11.17, 9.43, 10.61], [4.17, 6.64, 10.76], [0.74, 9.36, 6.85], [2.12, 10.75, 11.14], [9.47, 1.32, 2.52], [3.36, 1.59, 10.32], [3.43, 5.17, 1.49], [8.14, 6.58, 8.09], [10.33, 3.64, 3.46], [6.54, 8.82, 0.56], [10.94, 8.36, 4.59], [3.41, 8.54, 1.07], [7.47, 0.05, 11.26], [10.15, 7.43, 6.86], [6.05, 8.1, 8.6], [1.8, 3.25, 9.04], [6.24, 7.6, 3.05], [5.7, 8.77, 5.29], [8.94, 1.77, 10.19], [4.83, 10.91, 0.25], [10.58, 3.94, 9.72], [0.35, 0.39, 9.29], [2.39, 3.26, 2.96], [5.52, 3.64, 3.6], [3.83, 10.17, 3.16], [7.85, 3.42, 2.65], [4.95, 10.04, 7.5], [3.07, 1.16, 4.24], [6.71, 10.28, 2.38], [1.19, 0.63, 6.87], [0.82, 1.18, 2.73], [3.65, 8.86, 9.6], [1.61, 7.46, 10.66], [1.53, 8.86, 2.81], [0.88, 5.17, 2.16], [3.87, 7.55, 7.3], [0.72, 10.69, 4.61], [0.58, 4.84, 7.43], [3.2, 1.14, 1.62], [10.41, 7.22, 9.48], [8.07, 4.16, 10.55], [10.05, 6.19, 3.15], [9.83, 0.05, 7.31], [10.87, 2.42, 7.73], [8.89, 9.12, 8.43], [5.14, 6.27, 5.27], [2.99, 10.25, 5.68], [9.89, 3.32, 0.91], [5.57, 5.64, 7.77], [7.68, 0.16, 8.83], [10.61, 7.3, 0.82], [3.08, 5.15, 6.49], [1.39, 7.03, 6.17]], "P": [[7.5, 1.08, 10.07], [6.36, 2.94, 2.65]], "Si": [[7.3, 5.33, 0.06], [5.88, 10.12, 6.16], [2.76, 3.08, 10.32], [8.48, 10.52, 7.75], [6.29, 10.46, 0.77], [3.13, 8.79, 2.64], [10.79, 0.47, 2.09], [11.15, 0.84, 7.82], [2.13, 4.26, 1.74], [9.42, 6.93, 1.84], [11.16, 5.04, 3.45], [0.02, 7.83, 10.71], [4.4, 6.11, 6.71], [3.84, 11.05, 4.53], [9.39, 2.91, 2.38], [6.61, 6.59, 8.62], [0.34, 3.64, 8.49], [3.42, 0.44, 0.2], [0.56, 10.89, 10.69], [0.15, 8.04, 6.11], [4.41, 5.21, 0.21], [1.46, 10.56, 6.04], [5.21, 7.57, 4.31], [7.05, 8.66, 2.14], [9.41, 3.29, 10.62], [9.39, 7.59, 8.26], [2.36, 1.66, 2.88], [4.57, 8.65, 8.27], [1.49, 5.43, 6.22], [3.17, 7.91, 10.85], [0.29, 9.49, 3.62]]}}, "density": {"method": "The volume that VASP's r²SCAN+rVV10 gave after the learned potential's quench.", "known_error": "It was 4% from the measured density (root mean square) in 45 oxide glasses and dense films.", "g_per_cm3": 2.33}, "thermal_conductivity": {"method": "Calculated by the harmonic theory of Allen and Feldman, in r²SCAN+rVV10 without spin, by our plane-wave PAW DFT code. That relaxed the cell's atoms again at its volume, to 0.003 eV/Å, and found its force constants by perturbation theory, at 500 eV and Γ. They were interpolated to 4×4×4 wavevectors, with the long-ranged forces of the Born charges. A mode's diffusivity sums its couplings to the others by the heat flux, and we gave that sum's delta function a Gaussian's standard deviation of 1.5 meV, which is four spacings of the lower half of the modes. The modes have Bose–Einstein statistics, and the structure is frozen at every temperature. Anharmonicity, the long free paths of sound waves, any electrons' heat and a film's interfaces are left out.", "known_error": "It usually reads low, and it failed its check on films. For about 55 bulk oxide glasses at room temperature, it gave a median 0.8 of the measured value, and 0.65 to 1.1 for eight in ten. About a quarter of those were measured as diffusivities, which we multiplied by our own heat capacities. For 19 oxide and nitride films the median was 0.8 too, but that range was 0.5 to 1.6, and it predicted the changes between one laboratory's films no better than assuming none. In–Zn and In–Ga–Zn oxides read 0.45 to 0.75, and no oxide of Hf or Zr could be checked. Other temperatures are nearly unchecked, and the cold values can be much lower still, as Si₃N₄'s was at 100 K.", "at_300_k_w_per_m_k": 0.911, "along_x_y_and_z_at_300_k_w_per_m_k": [1.01, 0.778, 0.941], "by_temperature_w_per_m_k": {"100 K": 0.452, "150 K": 0.63, "200 K": 0.753, "250 K": 0.843, "300 K": 0.911, "400 K": 1.0, "500 K": 1.06, "600 K": 1.1}}, "dielectric_response": {"method": "Perturbation theory in r²SCAN+rVV10 by our DFT code, on a shifted 2×2×2 mesh, with the ions' part from the harmonic modes at Γ. One soft mode can dominate that part in a cell.", "known_error": "These weren't themselves checked against measurements. In 356 oxide cells both constants were a median 2% above those of a method in VASP, whose static constant erred by about 25% against measured oxides. That one was 1.6 to 1.8 times too high for five of nine films with much La or Zr, and only 0.4 to 0.6 of the four highest measured constants, those of Nb₂O₅, SrTa₂O₆, LaLuO₃ and a bismuth borate.", "electronic_dielectric_constant": 2.21, "static_dielectric_constant": 3.99, "mean_born_charges_e": {"O": -1.57, "P": 2.97, "Si": 3.21}}, "run_times": ["r²SCAN+rVV10 relaxation, perturbation theory with a field and Allen–Feldman sums in our DFT code (100 atoms): 431 s on 16 vCPUs (AMD EPYC)."]}